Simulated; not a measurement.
{"step": "Ru(PhEt)(chd)* → Ru(PhEt)* + chd*", "covered_by": "O*, 8 in the cell, or 5.0 a nm²", "abbreviations": {"PhEt": "ethylbenzene, C8H10", "chd": "1,3-cyclohexadiene, C6H8"}, "face": "Ru(0001)", "about": "Part of a network of reactions for the thermal atomic layer deposition of Ru on itself. The slab was cut from the crystal at rev-vdW-DF2's lattice (a = 2.711, c = 4.276 Å), and is 6.4 Å thick, with its lowest 50% of atoms held. In rev-vdW-DF2's tests of this slab with Cl, CO and an adatom, a finer k-mesh than the energies' moved an energy of adsorption by up to 0.01 eV (0.5%), a wider cell (where the site was the same) by 0.01 eV (0.6%), and more held layers by 0.07 eV (3.3%), where the percentages are of those energies' mean size.", "method": "Plane-wave PAW DFT in our DFT code. rev-vdW-DF2 made the structures and vibrations, from starts that learned potentials proposed, and r²SCAN+rVV10, optB88-vdW and RPBE are single points on those structures. optB88-vdW is close kin to rev-vdW-DF2, so their agreement shows little. RPBE has no dispersion, so it binds large fragments too weakly, to the slab and to each other. A star marks what is adsorbed. Energies are electronic, with no zero-point energy unless they say so. PET-MAD ran with D3 dispersion. The slab is Ru100, with its lowest 50 atoms held, in a cell of 1.59 nm² by 27.5 Å, with a dipole correction. Its k-mesh is 2×2 shifted for structures and 3×3 shifted for energies, which are extrapolated from a Gaussian smearing of 0.2 eV. Each energy had a search for lower electronic states. rev-vdW-DF2's also tested for a magnet, and the other methods have spin only where it found one. In a bond or a structure the slab's atoms are marked (s) and the layer's (l), and z is from the slab's highest atom under the layer alone. Atoms count as bonded within 1.22 times the sum of their covalent radii plus 0.1 Å, and hollows of different stacking aren't told apart. Wavenumbers are with the slab held still, so by the reduced mass the stretch of a bond to one of its atoms is too low, by up to about half where that atom is much the lighter. The layer is held still too, so the stretch of a heavy atom's bond to one of its light atoms can be several times too low. The layer's copies are spectators, and whatever the equation names is added to them. Every structure has that same count, which stay whole on the slab but are arranged anew, and its energy is taken against the layer alone, as its own search arranged it, which needn't be the lowest way. What is added can squeeze the spectators into the rest of a small cell, which can cost more than on a wide face at this coverage. Only a metal atom that is added, bare or in a complex, may bond to spectators, and not if one of its ligands is their like. Any other bond to one counts as another species, and so as another step. Whether such a layer would form, or last at a process's temperature, isn't tested here. Each reactant and product is at its lowest found, in a cell of its own with the whole layer. But Ru(PhEt)(chd)* was sought by landing the free molecule, so a lower form may lie behind a barrier. A path may pass through such a form, and the values still count from the given one.", "the_layer_alone_in_rev-vdW-DF2": {"copies_by_their_bonds": {"O to 3 Ru": 8}}, "search": "The learned potential PET-MAD began 64 scans, tried tops in 112 further arrangements of the spectators, and refined the lowest. DFT tried 3 of its lowest paths, and a lower one may exist. Moves between sites, of the spectators too, are taken to be faster than the step.", "known_errors": ["Against 15 barriers of small molecules on Ru, Rh, Ir and NiAl, derived from measurements (three are those of functionals that match molecular beams, one of them RPBE), the mean absolute error was 0.41 eV (46% of the mean size) in rev-vdW-DF2, 0.50 (55%) in r²SCAN+rVV10, 0.35 (39%) in optB88-vdW and 0.16 (18%) in RPBE. On average rev-vdW-DF2 put the 7 from the gas 0.56 eV (77%) too low, the 5 splittings on the surface 0.29 eV (31%) too low and the 3 recombinations 0.28 eV (22%) too high. In rev-vdW-DF2, 29 differences between them of over 0.2 eV (0.87 on average) were 58% off, and 86% had the right sign. So rev-vdW-DF2 missed our pass mark (0.2 eV and 25%, with differences under 50% off and 85% right in sign). RPBE met it. Trends between faces are barely tested. No measured case had a halogen, a precursor or a large ligand, or was on Mo or a silicide.", "In all 26 whole reactions that were checked against tabulated enthalpies (of metal halides, carbonyls and RuO₄), all four methods put the way from the gaseous precursor to the film too far uphill, by a mean 1.6 to 1.9 eV a molecule (47% to 57% of the mean size). Their spread doesn't show this error, and how it's shared among the steps is unknown.", "That check is of clean faces. Among spectators only two values were checked, water's binding among O on Ru and CO's barrier to burning among O on Rh (with 0.44 of a layer, against the measured 0.5), and the mean absolute error was 0.18 eV (20% of the mean size) in rev-vdW-DF2, 0.33 (37%) in r²SCAN+rVV10, 0.18 (21%) in optB88-vdW and 0.27 (30%) in RPBE. These are too few for a pass.", "A lower arrangement may exist. A fragment that is no step's reactant has seldom had such a start.", "Of 161 random states and tops on covered faces, a search twice as long from another seed found one lower by over 0.1 eV for 29 (18%), by 1.12 eV at most, and only a higher one for 25. It found one for 1 of the 2 that had none.", "In 14 random cases with no spin in the narrower cells, VASP's r²SCAN+rVV10 gave the saddles' heights over their two ends within 0.008 eV of this program's on average (1.0% of their mean size), and 0.04 eV at worst."], "outcome": "The top is a saddle that was converged on DFT's forces, with a negative curvature along its mode. DFT relaxations from its two sides gave the structures before and after it. Those could stop at 0.05 eV/Å, so either may be a shelf and no true minimum. It's the highest point of a path of several stages, not all of which DFT followed.", "top_above_the_reactants_eV": {"covered": {"r²SCAN+rVV10": 3.98, "optB88-vdW": 3.74, "RPBE": 4.35}}, "top_above_the_free_molecule_eV": {"covered": {"r²SCAN+rVV10": 1.77, "optB88-vdW": 1.98, "RPBE": 4.97, "signs": "agree"}}, "rates": {"about": "By transition-state theory, at kT/h over the highest in free energy of the top and the two sides, with no tunnelling, diffusion or count of equivalent paths. Where two fragments meet, a constant is per site, and is to be multiplied by both coverages. The adsorbate's atoms vibrate harmonically on a rigid slab, with imaginary modes and those under 50 cm⁻¹ raised to that, which understates the entropy of what is loosely bound. They leave out the layer's own vibrations and the entropy of its arrangements. The products apart have no energy here, so no rise to them is counted.", "°C": [200, 300, 400], "forward": {"rev-vdW-DF2_zero_point_change_to_the_top_eV": -0.14, "rev-vdW-DF2_prefactor_over_the_top_at_300_°C_per_s": "8.4e+13", "log10_rate_constant_per_s": {"rev-vdW-DF2": [-25.7, -18.7, -13.7], "r²SCAN+rVV10": [-27.1, -19.9, -14.8], "optB88-vdW": [-24.5, -17.7, -12.9], "RPBE": [-31.0, -23.1, -17.5], "range": [6.5, 5.4, 4.6], "range_without_RPBE": [2.6, 2.2, 1.9]}}, "from_the_gas": {"about": "Of an ideal gas that is trapped at every collision, and then either leaves or takes this step, on 15 sites a nm². It assumes a free way to where the path begins, which may be a ready hole in the layer, so the real chance may be orders of magnitude lower.", "collisions_per_site_and_s_at_10_Pa": [4800.0, 4300.0, 4000.0], "log10_chance_per_collision_if_the_way_in_is_free": {"rev-vdW-DF2": [-24.7, -21.1, -18.4], "r²SCAN+rVV10": [-22.0, -18.8, -16.5], "optB88-vdW": [-24.2, -20.6, -18.1], "RPBE": [-56.1, -46.9, -40.4], "range": [34.1, 28.1, 23.9], "range_without_RPBE": [2.7, 2.3, 1.9]}}}, "in_rev-vdW-DF2": {"apart": {"Ru(PhEt)(chd)*": "C to 1 Ru (×3)"}, "along_the_path": {"before": {"eV_against_the_top_on_the_structures_mesh": -1.0, "parting_Ru1–C32_Å": 2.06, "bonded": "C to 1 Ru (×2); C to 3 Ru; H to 1 Ru"}, "top": {"eV_against_the_top_on_the_structures_mesh": 0.0, "parting_Ru1–C32_Å": 3.48, "bonded": "C to 1 Ru (×5); C to 3 Ru"}, "after": {"eV_against_the_top_on_the_structures_mesh": -0.08, "parting_Ru1–C32_Å": 3.48, "bonded": "C to 1 Ru (×5); C to 2 Ru"}}, "at_the_top": {"bonds_to_the_slab_Å": {"C10–Ru(s)": [2.51], "C14–Ru(s)": [2.4], "C16–Ru(s)": [2.27, 2.48, 2.48], "C18–Ru(s)": [2.45], "C22–Ru(s)": [2.29], "C24–Ru(s)": [2.26]}, "own_bonds_Å": {"C2–C6": 1.54, "Ru1–C9": 2.07, "C6–C9": 1.51, "Ru1–C10": 2.41, "C9–C10": 1.47, "Ru1–C12": 2.12, "C10–C12": 1.45, "Ru1–C14": 2.12, "C12–C14": 1.45, "Ru1–C16": 2.48, "C14–C16": 1.49, "Ru1–C18": 2.16, "C9–C18": 1.45, "C16–C18": 1.49, "C20–C22": 1.47, "C22–C24": 1.43, "C24–C26": 1.53, "C26–C29": 1.53, "C20–C32": 1.35, "C29–C32": 1.5}, "bader_charge_e": -0.03, "bader_charges_e": {"Ru1": 0.42, "C2": 0.01, "C6": 0.07, "C9": -0.06, "C10": -0.07, "C12": -0.1, "C14": -0.19, "C16": -0.2, "C18": -0.18, "C20": -0.04, "C22": -0.12, "C24": -0.14, "C26": 0.05, "C29": 0.04, "C32": -0.06}, "work_function_eV": {"the_layer_alone": 5.69, "with_it": 4.02}, "wavenumbers_cm-1": "194i 36 40 47 59 66 76 83 112 121 127 133 141 164 187 243 278 288 309 328 348 358 382 403 491 493 513 525 537 618 675 697 722 768 771 790 800 822 828 865 867 881 892 894 930 935 942 951 963 1007 1014 1019 1023 1045 1054 1083 1115 1131 1142 1160 1177 1207 1219 1248 1272 1279 1282 1317 1318 1335 1342 1366 1367 1375 1394 1399 1411 1414 1430 1443 1582 2603 2754 2825 2879 2882 2931 2951 2963 2972 2996 2997 3003 3019 3033 3043 3050 3059 3072", "to_the_nearest_spectators_Å": ["H21–O(l) 2.45", "H28–O(l) 2.46", "H19–O(l) 2.59"]}}, "notes": ["The clean face's top is no saddle.", "The two faces' tops are bound in unlike ways, so their difference includes a change of path.", "In RPBE the reactant lies above the free molecule at this structure, so barriers and rates from that state mean little there."], "run_times": ["a search for a fragment's layers with the learned potential PET-MAD (137 atoms): 3,325 s on 16 vCPUs (AMD EPYC).", "anneals by molecular dynamics, and relaxations with a learned potential, and not DFT (108 atoms): 91 s on one shared H100.", "relaxations with a learned potential, and not DFT (108 atoms): 1 s on one shared H100.", "rev-vdW-DF2 relaxation of a slab in our DFT code, 4 runs (108 atoms): 76 to 169 s each on 16 vCPUs (AMD EPYC).", "rev-vdW-DF2 single point on a slab in our DFT code, with a search for lower electronic states, 3 runs (108 atoms): 48 to 780 s each on 16 vCPUs (AMD EPYC).", "a search for a fragment's poses with the learned potential PET-MAD (133 atoms): 677 s on 16 vCPUs (AMD EPYC).", "a search for a step's saddles with the learned potential PET-MAD, 2 runs (133 to 141 atoms): 5,981 to 9,967 s each on 16 vCPUs (AMD EPYC, Intel Xeon).", "a search for a fragment's poses among spectators with the learned potential PET-MAD (141 atoms): 672 s on 16 vCPUs (Intel Xeon).", "rev-vdW-DF2 search for a saddle and its ends in our DFT code, with the learned potential PET-MAD choosing the steps (141 atoms): 10,138 s on 16 vCPUs (AMD EPYC).", "r²SCAN+rVV10 single point on a slab in our DFT code, with a search for lower electronic states, 2 runs (108 to 141 atoms): 284 to 893 s each on 16 vCPUs (AMD EPYC, Intel Xeon).", "optB88-vdW single point on a slab in our DFT code, with a search for lower electronic states, 2 runs (108 to 141 atoms): 93 to 450 s each on 16 vCPUs (AMD EPYC, Intel Xeon).", "RPBE single point on a slab in our DFT code, with a search for lower electronic states, 2 runs (108 to 141 atoms): 75 to 122 s each on 16 vCPUs (AMD EPYC).", "a run of our DFT code that needed more memory (141 atoms): 763 s on 16 vCPUs (Intel Xeon).", "rev-vdW-DF2 single point on a slab in our DFT code, with a search for lower electronic states (141 atoms): 1,796 s on 32 vCPUs (Intel Xeon).", "rev-vdW-DF2 force constants of an adsorbate by finite differences in our DFT code, 6 runs (141 atoms): 1,465 to 4,027 s each on 16 vCPUs (AMD EPYC, Intel Xeon)."]}